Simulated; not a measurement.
{"material": "amorphous HfO₂ on AlGaAs₂", "family": "amorphous insulators on silicon, germanium and other cubic channels", "design": {"channel": "AlGaAs2", "host": "Hf", "guest": null, "share": 0.3, "nitrogen": 0}, "what": "one periodic stack of amorphous HfO₂ and AlGaAs₂(001), with two interfaces", "formula": "Al24Ga24Hf42As40O96", "method": "A stack is periodic, with two abrupt interfaces on AlGaAs₂(001), and has no native oxide, interlayer, hydrogen or fixed charge. Both of the channel's faces end in Al and Ga. The insulator has just enough extra anions to take the electrons of the faces' cut bonds. The channel is an unstrained, ordered cell of eight atoms, and not a random alloy. The insulator was melted and quenched between the faces by the learned potential PET-MAD, with every mass set to 25 u, under restraints that keep the channel whole, its back bonds free of anions, the anions apart and the film unpolarised. Then r²SCAN relaxed it for up to about eight steps at one k-point, with the channel's inner planes held, and lined up the two sides by the potentials at their atoms. The insulator's edges are medians over 6 cells of the glass alone, which PET-MAD quenched and r²SCAN relaxed. They are from PBE0 with 1/ε∞ of exact exchange, in one snapshot of PET-MAD's zero-point and 300 K vibrations. The channel's edges are HSE06's at r²SCAN's lattice, with the valence edge raised as spin–orbit coupling raises r²SCAN's. The code is our DFT code, but for the channel's lattice and spin–orbit shift and the glass's ε∞, which are VASP's.", "check_against_measurements": {"summary": "This method failed its check, against internal photoemission from one group on 12 channels and photoemission from seven groups on silicon. Between channels, a change in the insulator's conduction edge over the channel's valence edge was 0.68 eV off (root mean square), where 0.5 was allowed and predicting no change gives 0.70. A change of insulator was 0.69 eV off for electrons, against 0.64, and 0.87 for holes, against 0.92. Without silica, both were about twice as far off as predicting no change. Against internal photoemission, the conduction edges of insulators other than silica lay 0.5 eV too low on silicon, on average, and 0.5 eV too high on germanium. Barriers for holes were 0.7 eV too high on average, and Al₂O₃'s and HfO₂'s on silicon 0.9 to 2.3 eV too high. Nine of the alloy channels weren't compared, SiGe among them. The channel's gap, which the barrier for electrons subtracts, is unchecked, as are the density, the permittivity and the bonds.", "properties": {}}, "caveats": ["The potential feels no long-range field, and it sets where the ions near the interface end up, and so the interface's dipole. Melting eight pairs again in r²SCAN moved their mean barriers by up to 0.7 eV, and the standard errors leave that out.", "A stack has a gap if r²SCAN gives it over 0.3 eV at its one k-point. The others are averaged in, and the mean is unsound if they are the majority.", "By our own rule, a cell is partly crystallised if its cations' strongest Bragg peak is over half a perfect crystal's. Glassy ones have 0.15 to 0.4 of it, and some lie between.", "The hybrid's gaps of these glasses can miss those of real films by about 2 eV either way. Silica's is 9.9 eV against a measured 8.9 (Afanas'ev and Stesmans, 2000)."], "this_stack": {"electron_barrier_ev": 1.376, "hole_barrier_ev": 3.12, "r2scan_gap_at_one_k_point_ev": 1.867}, "mean_of_all_stacks": {"electron_barrier_ev": 1.353, "hole_barrier_ev": 3.142, "percent_with_a_gap": 100.0}, "partly_crystallised": false, "strongest_bragg_peak_of_the_cations": 0.378, "mean_atom_of_the_channel_faces": {"bonds_to_insulator_anions": 2.188, "bonds_to_insulator_cations": 0.062, "bonds_along_the_face": 0.0, "share_with_under_four_bonds": 0.062}, "largest_force_left_ev_angstrom": 0.117, "quench_ps": 13.8, "structure_from_learned_potential": {"lattice_angstrom": [[11.347, 0.0, 0.0], [0.0, 11.347, 0.0], [0.0, 0.0, 29.395]], "sites_fractional": [["Al", 0.9705, 0.9498, 0.4902], ["Ga", 0.2382, 0.2822, 0.495], ["Al", 0.9905, 0.5182, 0.4757], ["Ga", 0.2018, 0.7205, 0.4869], ["Al", 0.5061, 0.0216, 0.4797], ["Ga", 0.7115, 0.236, 0.4823], ["Al", 0.4693, 0.476, 0.4903], ["Ga", 0.7554, 0.754, 0.48], ["As", 0.1148, 0.373, 0.4355], ["As", 0.3599, 0.1318, 0.4354], ["As", 0.1137, 0.868, 0.4354], ["As", 0.3639, 0.6214, 0.4428], ["As", 0.6082, 0.3768, 0.4327], ["As", 0.871, 0.118, 0.444], ["As", 0.6144, 0.8719, 0.4354], ["As", 0.8624, 0.627, 0.4282], ["Al", 0.9928, 0.2414, 0.3891], ["Ga", 0.2499, 0.9998, 0.3875], ["Al", 0.9972, 0.7486, 0.3839], ["Ga", 0.247, 0.4959, 0.388], ["Al", 0.4904, 0.2431, 0.3859], ["Ga", 0.7475, 0.9976, 0.3887], ["Al", 0.4922, 0.7446, 0.3884], ["Ga", 0.7404, 0.4914, 0.3846], ["As", 0.1246, 0.125, 0.3378], ["As", 0.3754, 0.375, 0.3378], ["As", 0.1246, 0.625, 0.3378], ["As", 0.3754, 0.875, 0.3378], ["As", 0.6246, 0.125, 0.3378], ["As", 0.8754, 0.375, 0.3378], ["As", 0.6246, 0.625, 0.3378], ["As", 0.8754, 0.875, 0.3378], ["Al", 0.0, 0.0, 0.2895], ["Ga", 0.25, 0.25, 0.2895], ["Al", 0.0, 0.5, 0.2895], ["Ga", 0.25, 0.75, 0.2895], ["Al", 0.5, 0.0, 0.2895], ["Ga", 0.75, 0.25, 0.2895], ["Al", 0.5, 0.5, 0.2895], ["Ga", 0.75, 0.75, 0.2895], ["As", 0.1246, 0.375, 0.2413], ["As", 0.3754, 0.125, 0.2413], ["As", 0.1246, 0.875, 0.2413], ["As", 0.3754, 0.625, 0.2413], ["As", 0.6246, 0.375, 0.2413], ["As", 0.8754, 0.125, 0.2413], ["As", 0.6246, 0.875, 0.2413], ["As", 0.8754, 0.625, 0.2413], ["Al", 0.0, 0.25, 0.193], ["Ga", 0.25, 0.0, 0.193], ["Al", 0.0, 0.75, 0.193], ["Ga", 0.25, 0.5, 0.193], ["Al", 0.5, 0.25, 0.193], ["Ga", 0.75, 0.0, 0.193], ["Al", 0.5, 0.75, 0.193], ["Ga", 0.75, 0.5, 0.193], ["As", 0.1246, 0.125, 0.1448], ["As", 0.3754, 0.375, 0.1448], ["As", 0.1246, 0.625, 0.1448], ["As", 0.3754, 0.875, 0.1448], ["As", 0.6246, 0.125, 0.1448], ["As", 0.8754, 0.375, 0.1448], ["As", 0.6246, 0.625, 0.1448], ["As", 0.8754, 0.875, 0.1448], ["Al", 0.0018, 0.0006, 0.0984], ["Ga", 0.2524, 0.2519, 0.0991], ["Al", 0.0078, 0.4986, 0.0941], ["Ga", 0.2508, 0.7483, 0.0974], ["Al", 0.5032, 0.0056, 0.094], ["Ga", 0.7455, 0.2548, 0.0956], ["Al", 0.5102, 0.5005, 0.0926], ["Ga", 0.7551, 0.7415, 0.0933], ["As", 0.1305, 0.3618, 0.0477], ["As", 0.3939, 0.1567, 0.0515], ["As", 0.1225, 0.8723, 0.0531], ["As", 0.3856, 0.639, 0.0447], ["As", 0.6377, 0.3777, 0.0403], ["As", 0.8904, 0.1423, 0.0499], ["As", 0.6297, 0.8729, 0.0414], ["As", 0.8994, 0.6356, 0.0429], ["Al", 0.0239, 0.2241, 0.9877], ["Ga", 0.2541, 0.0205, 0.0226], ["Al", 0.9925, 0.7944, 0.986], ["Ga", 0.2668, 0.4872, 0.0074], ["Al", 0.4946, 0.2866, 0.9809], ["Ga", 0.801, 0.9826, 0.0126], ["Al", 0.4535, 0.8047, 0.9921], ["Ga", 0.8216, 0.4682, 0.9987], ["O", 0.4676, 0.8055, 0.9319], ["O", 0.246, 0.2476, 0.6523], ["Hf", 0.4733, 0.4688, 0.8076], ["Hf", 0.6586, 0.4743, 0.899], ["O", 0.6311, 0.3392, 0.851], ["Hf", 0.1353, 0.2289, 0.598], ["Hf", 0.778, 0.8351, 0.7091], ["O", 0.4242, 0.9643, 0.5252], ["O", 0.5967, 0.9951, 0.8959], ["Hf", 0.6443, 0.561, 0.7163], ["Hf", 0.2652, 0.9937, 0.5518], ["Hf", 0.3468, 0.3543, 0.7031], ["O", 0.2595, 0.2505, 0.7501], ["Hf", 0.754, 0.827, 0.5789], ["O", 0.7309, 0.6712, 0.539], ["Hf", 0.9592, 0.623, 0.754], ["Hf", 0.4292, 0.9926, 0.9221], ["O", 0.4548, 0.217, 0.6838], ["O", 0.9922, 0.1733, 0.926], ["O", 0.6021, 0.8158, 0.8305], ["O", 0.2491, 0.0026, 0.9077], ["O", 0.2082, 0.1545, 0.534], ["O", 0.4884, 0.5192, 0.8813], ["O", 0.7832, 0.6612, 0.7363], ["O", 0.8077, 0.0063, 0.6932], ["O", 0.2432, 0.0069, 0.703], ["Hf", 0.49, 0.8824, 0.7815], ["O", 0.9347, 0.7952, 0.5823], ["O", 0.7854, 0.3156, 0.6224], ["O", 0.2978, 0.6346, 0.8859], ["Hf", 0.1351, 0.8619, 0.7129], ["Hf", 0.6038, 0.1897, 0.8933], ["O", 0.7637, 0.1192, 0.8733], ["O", 0.9105, 0.4666, 0.524], ["O", 0.5806, 0.14, 0.5084], ["O", 0.7795, 0.5185, 0.8509], ["O", 0.608, 0.3293, 0.9381], ["Hf", 0.7097, 0.9544, 0.844], ["Hf", 0.4911, 0.7076, 0.8716], ["O", 0.0299, 0.0047, 0.8645], ["O", 0.0421, 0.8458, 0.6553], ["O", 0.3903, 0.8707, 0.8461], ["O", 0.0982, 0.5992, 0.5082], ["O", 0.1825, 0.0412, 0.6118], ["O", 0.9067, 0.3256, 0.8577], ["O", 0.3793, 0.394, 0.9658], ["Hf", 0.4616, 0.5359, 0.6245], ["O", 0.6454, 0.517, 0.622], ["O", 0.0293, 0.031, 0.7189], ["O", 0.0464, 0.3745, 0.6222], ["O", 0.372, 0.9384, 0.9867], ["O", 0.6948, 0.3229, 0.5374], ["Hf", 0.9757, 0.8595, 0.8165], ["O", 0.7964, 0.2183, 0.7894], ["O", 0.1538, 0.3581, 0.5478], ["O", 0.7452, 0.4299, 0.696], ["O", 0.9706, 0.5642, 0.6878], ["Hf", 0.925, 0.151, 0.8464], ["Hf", 0.1595, 0.1047, 0.7562], ["O", 0.6852, 0.1906, 0.6985], ["O", 0.9175, 0.4607, 0.7706], ["O", 0.4458, 0.1429, 0.8678], ["O", 0.4962, 0.144, 0.9523], ["O", 0.1974, 0.5565, 0.9562], ["O", 0.646, 0.9203, 0.5412], ["O", 0.3505, 0.3706, 0.8443], ["Hf", 0.5164, 0.276, 0.5525], ["O", 0.887, 0.5364, 0.6054], ["O", 0.553, 0.4921, 0.5398], ["O", 0.3502, 0.4815, 0.7566], ["O", 0.9482, 0.8168, 0.7437], ["O", 0.8285, 0.9863, 0.6007], ["Hf", 0.9591, 0.6866, 0.6355], ["Hf", 0.8043, 0.1351, 0.6382], ["O", 0.3244, 0.5525, 0.5802], ["O", 0.7934, 0.7548, 0.6503], ["O", 0.1094, 0.6311, 0.6054], ["Hf", 0.7856, 0.3894, 0.8036], ["O", 0.9472, 0.7098, 0.9384], ["O", 0.0171, 0.5614, 0.885], ["O", 0.978, 0.1426, 0.6089], ["O", 0.3824, 0.9336, 0.6148], ["O", 0.8368, 0.8422, 0.8662], ["O", 0.6075, 0.8276, 0.7254], ["Hf", 0.2742, 0.7081, 0.5987], ["O", 0.1598, 0.3658, 0.9034], ["O", 0.491, 0.2755, 0.7726], ["O", 0.5172, 0.4309, 0.6928], ["O", 0.0667, 0.971, 0.5374], ["O", 0.6589, 0.6614, 0.8983], ["O", 0.4076, 0.0477, 0.7776], ["O", 0.409, 0.1392, 0.5842], ["Hf", 0.9037, 0.4042, 0.6633], ["O", 0.4516, 0.7138, 0.612], ["O", 0.8519, 0.8644, 0.5065], ["Hf", 0.2292, 0.9388, 0.8435], ["Hf", 0.0731, 0.0076, 0.9332], ["O", 0.2168, 0.1113, 0.8236], ["Hf", 0.3139, 0.6381, 0.7227], ["O", 0.2703, 0.7613, 0.668], ["Hf", 0.1334, 0.6824, 0.9115], ["O", 0.1435, 0.683, 0.7408], ["O", 0.1365, 0.1045, 0.9861], ["Hf", 0.5413, 0.002, 0.5831], ["O", 0.483, 0.3543, 0.6112], ["Hf", 0.3427, 0.0869, 0.6541], ["Hf", 0.992, 0.3996, 0.9094], ["O", 0.3728, 0.8048, 0.74], ["Hf", 0.3626, 0.2084, 0.8139], ["O", 0.8099, 0.502, 0.9358], ["Hf", 0.5475, 0.1275, 0.7367], ["O", 0.9224, 0.9346, 0.9736], ["O", 0.6139, 0.8805, 0.6272], ["O", 0.2393, 0.8053, 0.5428], ["O", 0.1237, 0.8324, 0.9516], ["O", 0.0152, 0.1758, 0.7859], ["Hf", 0.475, 0.826, 0.6687], ["O", 0.481, 0.0035, 0.691], ["O", 0.6278, 0.0136, 0.7839], ["O", 0.6351, 0.4809, 0.7763], ["O", 0.1393, 0.9222, 0.7822], ["O", 0.4944, 0.6471, 0.6909], ["O", 0.9323, 0.6874, 0.8187], ["Hf", 0.0059, 0.96, 0.6008], ["Hf", 0.7316, 0.4963, 0.561], ["Hf", 0.621, 0.3213, 0.6559], ["O", 0.1215, 0.7999, 0.8575], ["O", 0.6345, 0.1502, 0.6093], ["O", 0.4593, 0.6433, 0.8066], ["Hf", 0.8481, 0.6638, 0.8843], ["O", 0.3921, 0.3446, 0.5093], ["O", 0.9138, 0.239, 0.6903], ["O", 0.8627, 0.9983, 0.8016], ["Hf", 0.0523, 0.4924, 0.5674], ["Hf", 0.8819, 0.1232, 0.7402], ["O", 0.3088, 0.5109, 0.6708], ["O", 0.9464, 0.3613, 0.9758], ["Hf", 0.3075, 0.4601, 0.9056]]}, "structure_after_r2scan": {"lattice_angstrom": [[11.347, 0.0, 0.0], [0.0, 11.347, 0.0], [0.0, 0.0, 29.395]], "sites_fractional": [["Al", 0.9723, 0.9479, 0.4884], ["Ga", 0.2427, 0.2729, 0.4933], ["Al", 0.9891, 0.5135, 0.4748], ["Ga", 0.1996, 0.7138, 0.486], ["Al", 0.508, 0.0151, 0.4785], ["Ga", 0.7125, 0.2359, 0.4821], ["Al", 0.4691, 0.4761, 0.4951], ["Ga", 0.7576, 0.7525, 0.4799], ["As", 0.1175, 0.3708, 0.4353], ["As", 0.3628, 0.1306, 0.4351], ["As", 0.1166, 0.8658, 0.4349], ["As", 0.3649, 0.6177, 0.4439], ["As", 0.6087, 0.3799, 0.4347], ["As", 0.8719, 0.1182, 0.4439], ["As", 0.6171, 0.8685, 0.4347], ["As", 0.8636, 0.6263, 0.4278], ["Al", 0.9935, 0.2417, 0.3887], ["Ga", 0.2497, 0.9994, 0.3872], ["Al", 0.9975, 0.7485, 0.3837], ["Ga", 0.2478, 0.4958, 0.3881], ["Al", 0.4925, 0.2458, 0.3862], ["Ga", 0.7482, 0.9975, 0.3885], ["Al", 0.4915, 0.7428, 0.3884], ["Ga", 0.7405, 0.4919, 0.3846], ["As", 0.1246, 0.125, 0.3378], ["As", 0.3754, 0.375, 0.3378], ["As", 0.1246, 0.625, 0.3378], ["As", 0.3754, 0.875, 0.3378], ["As", 0.6246, 0.125, 0.3378], ["As", 0.8754, 0.375, 0.3378], ["As", 0.6246, 0.625, 0.3378], ["As", 0.8754, 0.875, 0.3378], ["Al", 0.0, 0.0, 0.2895], ["Ga", 0.25, 0.25, 0.2895], ["Al", 0.0, 0.5, 0.2895], ["Ga", 0.25, 0.75, 0.2895], ["Al", 0.5, 0.0, 0.2895], ["Ga", 0.75, 0.25, 0.2895], ["Al", 0.5, 0.5, 0.2895], ["Ga", 0.75, 0.75, 0.2895], ["As", 0.1246, 0.375, 0.2413], ["As", 0.3754, 0.125, 0.2413], ["As", 0.1246, 0.875, 0.2413], ["As", 0.3754, 0.625, 0.2413], ["As", 0.6246, 0.375, 0.2413], ["As", 0.8754, 0.125, 0.2413], ["As", 0.6246, 0.875, 0.2413], ["As", 0.8754, 0.625, 0.2413], ["Al", 0.0, 0.25, 0.193], ["Ga", 0.25, 0.0, 0.193], ["Al", 0.0, 0.75, 0.193], ["Ga", 0.25, 0.5, 0.193], ["Al", 0.5, 0.25, 0.193], ["Ga", 0.75, 0.0, 0.193], ["Al", 0.5, 0.75, 0.193], ["Ga", 0.75, 0.5, 0.193], ["As", 0.1246, 0.125, 0.1448], ["As", 0.3754, 0.375, 0.1448], ["As", 0.1246, 0.625, 0.1448], ["As", 0.3754, 0.875, 0.1448], ["As", 0.6246, 0.125, 0.1448], ["As", 0.8754, 0.375, 0.1448], ["As", 0.6246, 0.625, 0.1448], ["As", 0.8754, 0.875, 0.1448], ["Al", 0.002, 0.999, 0.0981], ["Ga", 0.2524, 0.2514, 0.099], ["Al", 0.0067, 0.4983, 0.0941], ["Ga", 0.2503, 0.7476, 0.0971], ["Al", 0.5032, 0.0044, 0.0939], ["Ga", 0.7449, 0.2545, 0.0955], ["Al", 0.5096, 0.5003, 0.0921], ["Ga", 0.7545, 0.7415, 0.0937], ["As", 0.1261, 0.3582, 0.0475], ["As", 0.3917, 0.1535, 0.0503], ["As", 0.1191, 0.8684, 0.0519], ["As", 0.3816, 0.6347, 0.0433], ["As", 0.6347, 0.3748, 0.0394], ["As", 0.8873, 0.1387, 0.0494], ["As", 0.6253, 0.8691, 0.0411], ["As", 0.8958, 0.6333, 0.0424], ["Al", 0.0185, 0.2193, 0.9873], ["Ga", 0.2497, 0.0177, 0.0217], ["Al", 0.9853, 0.7883, 0.985], ["Ga", 0.2617, 0.4815, 0.0062], ["Al", 0.4871, 0.2785, 0.9808], ["Ga", 0.7944, 0.9805, 0.012], ["Al", 0.4503, 0.8001, 0.9919], ["Ga", 0.818, 0.4647, 0.9979], ["O", 0.4615, 0.7982, 0.9317], ["O", 0.2464, 0.2374, 0.6497], ["Hf", 0.4665, 0.4633, 0.8062], ["Hf", 0.6497, 0.4648, 0.8989], ["O", 0.6234, 0.3299, 0.8506], ["Hf", 0.1337, 0.2186, 0.5965], ["Hf", 0.7721, 0.8231, 0.7083], ["O", 0.4253, 0.9578, 0.5236], ["O", 0.5866, 0.9877, 0.8943], ["Hf", 0.64, 0.5474, 0.7121], ["Hf", 0.266, 0.9834, 0.5508], ["Hf", 0.3458, 0.3434, 0.701], ["O", 0.2538, 0.2399, 0.7476], ["Hf", 0.7556, 0.815, 0.5798], ["O", 0.7373, 0.6645, 0.5382], ["Hf", 0.952, 0.6113, 0.7534], ["Hf", 0.4207, 0.9854, 0.9218], ["O", 0.453, 0.2033, 0.6824], ["O", 0.9852, 0.1683, 0.9253], ["O", 0.5939, 0.8061, 0.8314], ["O", 0.2416, 0.9946, 0.9072], ["O", 0.2139, 0.1457, 0.5331], ["O", 0.4801, 0.5104, 0.8804], ["O", 0.7791, 0.6477, 0.7335], ["O", 0.8055, 0.9925, 0.6911], ["O", 0.2356, 0.9977, 0.7027], ["Hf", 0.4826, 0.8672, 0.7813], ["O", 0.9375, 0.7826, 0.5812], ["O", 0.7828, 0.3016, 0.6223], ["O", 0.2899, 0.6263, 0.8851], ["Hf", 0.1272, 0.8536, 0.7136], ["Hf", 0.5958, 0.1809, 0.893], ["O", 0.7559, 0.1094, 0.8726], ["O", 0.909, 0.4586, 0.5226], ["O", 0.587, 0.1314, 0.5062], ["O", 0.7675, 0.5105, 0.8497], ["O", 0.6007, 0.3206, 0.9381], ["Hf", 0.7021, 0.945, 0.8435], ["Hf", 0.4824, 0.6986, 0.8723], ["O", 0.023, 0.9959, 0.8647], ["O", 0.0442, 0.8342, 0.6542], ["O", 0.3802, 0.8603, 0.8455], ["O", 0.0965, 0.593, 0.5076], ["O", 0.1827, 0.0313, 0.6104], ["O", 0.8985, 0.3175, 0.8566], ["O", 0.3726, 0.3871, 0.9648], ["Hf", 0.4661, 0.5254, 0.6185], ["O", 0.65, 0.5185, 0.6245], ["O", 0.0208, 0.0192, 0.7189], ["O", 0.0414, 0.3611, 0.6204], ["O", 0.3677, 0.9327, 0.9865], ["O", 0.6859, 0.3228, 0.5373], ["Hf", 0.9674, 0.8491, 0.8164], ["O", 0.7875, 0.2092, 0.789], ["O", 0.1519, 0.3471, 0.5462], ["O", 0.7426, 0.4122, 0.696], ["O", 0.9687, 0.5513, 0.6873], ["Hf", 0.917, 0.1431, 0.8461], ["Hf", 0.1491, 0.0977, 0.7558], ["O", 0.684, 0.1733, 0.7005], ["O", 0.9097, 0.4499, 0.77], ["O", 0.4382, 0.1372, 0.8667], ["O", 0.4884, 0.1365, 0.9513], ["O", 0.1886, 0.5463, 0.9548], ["O", 0.6458, 0.9052, 0.5414], ["O", 0.3422, 0.364, 0.8419], ["Hf", 0.513, 0.2538, 0.5524], ["O", 0.8858, 0.5257, 0.6049], ["O", 0.5496, 0.5083, 0.5447], ["O", 0.3465, 0.4718, 0.7542], ["O", 0.9409, 0.806, 0.7432], ["O", 0.8302, 0.9739, 0.5989], ["Hf", 0.9613, 0.6744, 0.635], ["Hf", 0.8065, 0.1205, 0.6368], ["O", 0.3243, 0.5425, 0.5757], ["O", 0.7963, 0.746, 0.6494], ["O", 0.1096, 0.6171, 0.6048], ["Hf", 0.7757, 0.3808, 0.8029], ["O", 0.9389, 0.7025, 0.9379], ["O", 0.0072, 0.5527, 0.8845], ["O", 0.9777, 0.1298, 0.6079], ["O", 0.3798, 0.9217, 0.6138], ["O", 0.8279, 0.8321, 0.8653], ["O", 0.602, 0.8127, 0.7246], ["Hf", 0.2731, 0.6953, 0.5968], ["O", 0.1529, 0.357, 0.901], ["O", 0.484, 0.263, 0.7709], ["O", 0.5155, 0.4166, 0.691], ["O", 0.0681, 0.9645, 0.536], ["O", 0.6499, 0.6514, 0.899], ["O", 0.4044, 0.0349, 0.7773], ["O", 0.4108, 0.1254, 0.5841], ["Hf", 0.9013, 0.3909, 0.6631], ["O", 0.4499, 0.7035, 0.6102], ["O", 0.8555, 0.862, 0.5051], ["Hf", 0.2201, 0.9296, 0.8436], ["Hf", 0.0655, 0.0017, 0.9336], ["O", 0.2113, 0.1015, 0.822], ["Hf", 0.3076, 0.6258, 0.7193], ["O", 0.2715, 0.7484, 0.6656], ["Hf", 0.1236, 0.6735, 0.911], ["O", 0.1368, 0.6733, 0.7383], ["O", 0.1319, 0.1017, 0.9848], ["Hf", 0.5416, 0.9846, 0.5835], ["O", 0.4955, 0.343, 0.6089], ["Hf", 0.3374, 0.0732, 0.6539], ["Hf", 0.9857, 0.3901, 0.9084], ["O", 0.3676, 0.791, 0.7385], ["Hf", 0.3553, 0.2012, 0.8128], ["O", 0.8025, 0.494, 0.9347], ["Hf", 0.5396, 0.1129, 0.7369], ["O", 0.9168, 0.9295, 0.9734], ["O", 0.6126, 0.8655, 0.6276], ["O", 0.2386, 0.7968, 0.5421], ["O", 0.1156, 0.8241, 0.9506], ["O", 0.0055, 0.1677, 0.7852], ["Hf", 0.469, 0.8118, 0.6684], ["O", 0.4745, 0.9895, 0.6903], ["O", 0.6243, 0.9971, 0.7818], ["O", 0.6267, 0.4723, 0.7736], ["O", 0.131, 0.9138, 0.7821], ["O", 0.4892, 0.6338, 0.6893], ["O", 0.9241, 0.6774, 0.8178], ["Hf", 0.0074, 0.9472, 0.5992], ["Hf", 0.7299, 0.4928, 0.5619], ["Hf", 0.6209, 0.3022, 0.6575], ["O", 0.1131, 0.7894, 0.8565], ["O", 0.6356, 0.1323, 0.6087], ["O", 0.4533, 0.6371, 0.8063], ["Hf", 0.8384, 0.6538, 0.8842], ["O", 0.3969, 0.3393, 0.5112], ["O", 0.912, 0.2262, 0.6899], ["O", 0.8557, 0.9887, 0.8012], ["Hf", 0.0502, 0.4806, 0.566], ["Hf", 0.8703, 0.1123, 0.7399], ["O", 0.3081, 0.4974, 0.6675], ["O", 0.9432, 0.3574, 0.9753], ["Hf", 0.3002, 0.4518, 0.9044]]}, "definitions": "The barrier for holes is the channel's valence edge less the insulator's, and that for electrons is the insulator's conduction edge less the channel's. By our own rule, the glass's valence edge passes over one filled level for every 20 anions, which in oxides usually puts it 0.2 to 0.7 eV under the highest, and with nitrogen can put it further. Its conduction edge passes over up to as many empty levels that are spread over fewer than ten atoms.", "run_times": ["r²SCAN and HSE06 on the channel's crystal in our DFT code (8 atoms): 41 s on 16 vCPUs (AMD EPYC).", "melt, quench and vibrations of the glass with PET-MAD, 6 runs (99 atoms): 858 to 1,550 s each on 4 vCPUs (AMD EPYC, Intel Xeon).", "r²SCAN relaxation of the glass in our DFT code, 6 runs (99 atoms): 121 to 575 s each on 16 vCPUs (AMD EPYC, Intel Xeon).", "levels of the glass in our DFT code, once with HSE06 and twice with dielectric-dependent PBE0, 6 runs (99 atoms): 457 to 883 s each on 16 vCPUs (AMD EPYC, Intel Xeon).", "melt and quench of the insulator on the channel with PET-MAD, 10 runs (226 atoms): 554 to 1,288 s each on 16 vCPUs (AMD EPYC, Intel Xeon).", "r²SCAN relaxation of the stack in our DFT code, 10 runs (226 atoms): 260 to 471 s each on 16 vCPUs (AMD EPYC, Intel Xeon)."]}